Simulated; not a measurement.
{"series": "Responses to fields and strains: Al0.83Sc0.17N with 3n O on anion sites and n cation vacancies, in a cell of 48 formula units, stress-free", "what_changes": "the number n", "about": "These values are gathered from the members' own records, and the series may have further members that aren't given here. A pair of members is compared in the methods that have both. The methods disagree on it if two put it in opposite orders, each by more than any stated margin, and it's otherwise too close to tell if one is within that margin. Signs are counted likewise. A percentage is null where the mean size is within the margin. Agreement between methods doesn't show that they're right.", "quantities": [{"quantity": "the wurtzite phase's static permittivity along c", "methods_and_checks": ["DFT, for one domain at 0 K, from structures that the learned potential PET-MAD proposed. Each functional has its own relaxations. Against measurements, the static permittivity of stress-free cells in r²SCAN+rVV10 had errors of −35 to +15% (9 values) in AlN and its alloys."], "members": [{"member": "n = 0 (Al40Sc8N48)", "r²SCAN+rVV10": 10.92, "r²SCAN": 10.94, "PBEsol": 11.66, "LDA": 11.41, "HSE06": 10.86}, {"member": "n = 1 (Al39Sc8N45O3)", "r²SCAN+rVV10": 12.03, "r²SCAN": 12.16, "PBEsol": 12.87, "LDA": 12.54, "HSE06": 11.99}, {"member": "n = 2 (Al38Sc8N42O6)", "r²SCAN+rVV10": 12.53, "r²SCAN": 12.72, "PBEsol": 13.64, "LDA": 13.37, "HSE06": 12.7}], "agreement": {"margin": 0.05, "all methods": {"on_each_member's_sign": {"agree": 3, "disagree": 0}, "on_each_pair's_order": {"agree": 3, "disagree": 0}}, "r²SCAN against r²SCAN+rVV10": {"on_each_member's_sign": {"agree": 3, "disagree": 0}, "on_each_pair's_order": {"agree": 3, "disagree": 0}, "mean_difference": 0.113, "mean_absolute_difference_as_percent_of_the_mean_size": 1.0, "mean_absolute_difference_in_changes_between_members_as_percent_of_their_mean_size": 10.6}, "PBEsol against r²SCAN+rVV10": {"on_each_member's_sign": {"agree": 3, "disagree": 0}, "on_each_pair's_order": {"agree": 3, "disagree": 0}, "mean_difference": 0.897, "mean_absolute_difference_as_percent_of_the_mean_size": 7.6, "mean_absolute_difference_in_changes_between_members_as_percent_of_their_mean_size": 23.0}, "LDA against r²SCAN+rVV10": {"on_each_member's_sign": {"agree": 3, "disagree": 0}, "on_each_pair's_order": {"agree": 3, "disagree": 0}, "mean_difference": 0.613, "mean_absolute_difference_as_percent_of_the_mean_size": 5.2, "mean_absolute_difference_in_changes_between_members_as_percent_of_their_mean_size": 21.7}, "HSE06 against r²SCAN+rVV10": {"on_each_member's_sign": {"agree": 3, "disagree": 0}, "on_each_pair's_order": {"agree": 3, "disagree": 0}, "mean_difference": 0.0233, "mean_absolute_difference_as_percent_of_the_mean_size": 0.8, "mean_absolute_difference_in_changes_between_members_as_percent_of_their_mean_size": 14.3}}}, {"quantity": "the wurtzite phase's e33, in C/m²", "methods_and_checks": ["DFT, for one domain at 0 K, from structures that the learned potential PET-MAD proposed. Each functional has its own relaxations. Against measurements, the constants e of stress-free cells in r²SCAN+rVV10 had errors of −13 to +24% (14 values) in AlN and its alloys."], "members": [{"member": "n = 0 (Al40Sc8N48)", "r²SCAN+rVV10": 1.99, "r²SCAN": 1.92, "PBEsol": 2.08, "LDA": 2.18, "HSE06": 2.01}, {"member": "n = 1 (Al39Sc8N45O3)", "r²SCAN+rVV10": 2.2, "r²SCAN": 2.19, "PBEsol": 2.33, "LDA": 2.38, "HSE06": 2.26}, {"member": "n = 2 (Al38Sc8N42O6)", "r²SCAN+rVV10": 2.22, "r²SCAN": 2.2, "PBEsol": 2.38, "LDA": 2.46, "HSE06": 2.3}], "agreement": {"margin": 0.015, "all methods": {"on_each_member's_sign": {"agree": 3, "disagree": 0}, "on_each_pair's_order": {"agree": 2, "disagree": 0, "too_close_to_tell": 1}}, "r²SCAN against r²SCAN+rVV10": {"on_each_member's_sign": {"agree": 3, "disagree": 0}, "on_each_pair's_order": {"agree": 2, "disagree": 0, "too_close_to_tell": 1}, "mean_difference": -0.0333, "mean_absolute_difference_as_percent_of_the_mean_size": 1.6, "mean_absolute_difference_in_changes_between_members_as_percent_of_their_mean_size": 26.1}, "PBEsol against r²SCAN+rVV10": {"on_each_member's_sign": {"agree": 3, "disagree": 0}, "on_each_pair's_order": {"agree": 3, "disagree": 0}, "mean_difference": 0.127, "mean_absolute_difference_as_percent_of_the_mean_size": 5.9, "mean_absolute_difference_in_changes_between_members_as_percent_of_their_mean_size": 30.4}, "LDA against r²SCAN+rVV10": {"on_each_member's_sign": {"agree": 3, "disagree": 0}, "on_each_pair's_order": {"agree": 3, "disagree": 0}, "mean_difference": 0.203, "mean_absolute_difference_as_percent_of_the_mean_size": 9.5, "mean_absolute_difference_in_changes_between_members_as_percent_of_their_mean_size": 26.1}, "HSE06 against r²SCAN+rVV10": {"on_each_member's_sign": {"agree": 3, "disagree": 0}, "on_each_pair's_order": {"agree": 3, "disagree": 0}, "mean_difference": 0.0533, "mean_absolute_difference_as_percent_of_the_mean_size": 2.5, "mean_absolute_difference_in_changes_between_members_as_percent_of_their_mean_size": 26.1}}}, {"quantity": "the wurtzite phase's d33 with its plane clamped, in pm/V", "methods_and_checks": ["DFT, for one domain at 0 K, from structures that the learned potential PET-MAD proposed. Each functional has its own relaxations. Against measurements, the constants d of stress-free cells in r²SCAN+rVV10 had errors of −22 to +28% (9 values) in AlN and its alloys."], "members": [{"member": "n = 0 (Al40Sc8N48)", "r²SCAN+rVV10": 6.98, "r²SCAN": 6.71, "PBEsol": 7.99, "LDA": 8.1, "HSE06": 7.11}, {"member": "n = 1 (Al39Sc8N45O3)", "r²SCAN+rVV10": 8.26, "r²SCAN": 8.24, "PBEsol": 9.74, "LDA": 9.53, "HSE06": 8.62}, {"member": "n = 2 (Al38Sc8N42O6)", "r²SCAN+rVV10": 8.86, "r²SCAN": 8.78, "PBEsol": 10.61, "LDA": 10.6, "HSE06": 9.32}], "agreement": {"margin": 0.05, "all methods": {"on_each_member's_sign": {"agree": 3, "disagree": 0}, "on_each_pair's_order": {"agree": 3, "disagree": 0}}, "r²SCAN against r²SCAN+rVV10": {"on_each_member's_sign": {"agree": 3, "disagree": 0}, "on_each_pair's_order": {"agree": 3, "disagree": 0}, "mean_difference": -0.123, "mean_absolute_difference_as_percent_of_the_mean_size": 1.5, "mean_absolute_difference_in_changes_between_members_as_percent_of_their_mean_size": 13.3}, "PBEsol against r²SCAN+rVV10": {"on_each_member's_sign": {"agree": 3, "disagree": 0}, "on_each_pair's_order": {"agree": 3, "disagree": 0}, "mean_difference": 1.41, "mean_absolute_difference_as_percent_of_the_mean_size": 17.6, "mean_absolute_difference_in_changes_between_members_as_percent_of_their_mean_size": 39.4}, "LDA against r²SCAN+rVV10": {"on_each_member's_sign": {"agree": 3, "disagree": 0}, "on_each_pair's_order": {"agree": 3, "disagree": 0}, "mean_difference": 1.38, "mean_absolute_difference_as_percent_of_the_mean_size": 17.1, "mean_absolute_difference_in_changes_between_members_as_percent_of_their_mean_size": 33.0}, "HSE06 against r²SCAN+rVV10": {"on_each_member's_sign": {"agree": 3, "disagree": 0}, "on_each_pair's_order": {"agree": 3, "disagree": 0}, "mean_difference": 0.317, "mean_absolute_difference_as_percent_of_the_mean_size": 3.9, "mean_absolute_difference_in_changes_between_members_as_percent_of_their_mean_size": 17.6}}}, {"quantity": "the wurtzite phase's thickness coupling kt², in %", "methods_and_checks": ["DFT, for one domain at 0 K, from structures that the learned potential PET-MAD proposed. Each functional has its own relaxations. Against measurements, the coupling of stress-free cells in r²SCAN+rVV10 had errors of −4 to +94% (7 values) in AlN and its alloys."], "members": [{"member": "n = 0 (Al40Sc8N48)", "r²SCAN+rVV10": 12.6, "r²SCAN": 11.8, "PBEsol": 13.8, "LDA": 14.9, "HSE06": 12.9}, {"member": "n = 1 (Al39Sc8N45O3)", "r²SCAN+rVV10": 14.6, "r²SCAN": 14.4, "PBEsol": 16.6, "LDA": 17.0, "HSE06": 15.5}, {"member": "n = 2 (Al38Sc8N42O6)", "r²SCAN+rVV10": 15.1, "r²SCAN": 14.6, "PBEsol": 17.3, "LDA": 18.0, "HSE06": 16.0}], "agreement": {"margin": 0.15, "all methods": {"on_each_member's_sign": {"agree": 3, "disagree": 0}, "on_each_pair's_order": {"agree": 3, "disagree": 0}}, "r²SCAN against r²SCAN+rVV10": {"on_each_member's_sign": {"agree": 3, "disagree": 0}, "on_each_pair's_order": {"agree": 3, "disagree": 0}, "mean_difference": -0.5, "mean_absolute_difference_as_percent_of_the_mean_size": 3.5, "mean_absolute_difference_in_changes_between_members_as_percent_of_their_mean_size": 24.0}, "PBEsol against r²SCAN+rVV10": {"on_each_member's_sign": {"agree": 3, "disagree": 0}, "on_each_pair's_order": {"agree": 3, "disagree": 0}, "mean_difference": 1.8, "mean_absolute_difference_as_percent_of_the_mean_size": 12.8, "mean_absolute_difference_in_changes_between_members_as_percent_of_their_mean_size": 40.0}, "LDA against r²SCAN+rVV10": {"on_each_member's_sign": {"agree": 3, "disagree": 0}, "on_each_pair's_order": {"agree": 3, "disagree": 0}, "mean_difference": 2.53, "mean_absolute_difference_as_percent_of_the_mean_size": 18.0, "mean_absolute_difference_in_changes_between_members_as_percent_of_their_mean_size": 24.0}, "HSE06 against r²SCAN+rVV10": {"on_each_member's_sign": {"agree": 3, "disagree": 0}, "on_each_pair's_order": {"agree": 3, "disagree": 0}, "mean_difference": 0.7, "mean_absolute_difference_as_percent_of_the_mean_size": 5.0, "mean_absolute_difference_in_changes_between_members_as_percent_of_their_mean_size": 24.0}}}, {"quantity": "the wurtzite phase's C33, in GPa", "methods_and_checks": ["DFT, for one domain at 0 K, from structures that the learned potential PET-MAD proposed. Each functional has its own relaxations. Against measurements, the stiffness of stress-free cells in r²SCAN+rVV10 had errors of −16 to +14% (19 values) in AlN and its alloys."], "members": [{"member": "n = 0 (Al40Sc8N48)", "r²SCAN+rVV10": 285.0, "r²SCAN": 287.0, "PBEsol": 260.0, "LDA": 269.0, "HSE06": 283.0}, {"member": "n = 1 (Al39Sc8N45O3)", "r²SCAN+rVV10": 266.0, "r²SCAN": 265.0, "PBEsol": 240.0, "LDA": 250.0, "HSE06": 262.0}, {"member": "n = 2 (Al38Sc8N42O6)", "r²SCAN+rVV10": 250.0, "r²SCAN": 251.0, "PBEsol": 224.0, "LDA": 232.0, "HSE06": 246.0}], "agreement": {"margin": 1.5, "all methods": {"on_each_member's_sign": {"agree": 3, "disagree": 0}, "on_each_pair's_order": {"agree": 3, "disagree": 0}}, "r²SCAN against r²SCAN+rVV10": {"on_each_member's_sign": {"agree": 3, "disagree": 0}, "on_each_pair's_order": {"agree": 3, "disagree": 0}, "mean_difference": 0.667, "mean_absolute_difference_as_percent_of_the_mean_size": 0.5, "mean_absolute_difference_in_changes_between_members_as_percent_of_their_mean_size": 8.6}, "PBEsol against r²SCAN+rVV10": {"on_each_member's_sign": {"agree": 3, "disagree": 0}, "on_each_pair's_order": {"agree": 3, "disagree": 0}, "mean_difference": -25.7, "mean_absolute_difference_as_percent_of_the_mean_size": 9.6, "mean_absolute_difference_in_changes_between_members_as_percent_of_their_mean_size": 2.9}, "LDA against r²SCAN+rVV10": {"on_each_member's_sign": {"agree": 3, "disagree": 0}, "on_each_pair's_order": {"agree": 3, "disagree": 0}, "mean_difference": -16.7, "mean_absolute_difference_as_percent_of_the_mean_size": 6.2, "mean_absolute_difference_in_changes_between_members_as_percent_of_their_mean_size": 5.7}, "HSE06 against r²SCAN+rVV10": {"on_each_member's_sign": {"agree": 3, "disagree": 0}, "on_each_pair's_order": {"agree": 3, "disagree": 0}, "mean_difference": -3.33, "mean_absolute_difference_as_percent_of_the_mean_size": 1.2, "mean_absolute_difference_in_changes_between_members_as_percent_of_their_mean_size": 5.7}}}]}